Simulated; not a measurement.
{"formula": "La2MnO5", "space_group": "P2_1/c", "property": "altermagnetism and spin splitting", "method": {"name": "r²SCAN+U (U = 1.7 eV on Mn)", "program": "dft", "known_error": "Its classing of a given order agreed with a second analysis for all 137 antiferromagnets in our tests, and r²SCAN overstated the largest splitting by 40% in the one metal that we set against photoemission (Yang et al., arXiv:2405.12575)."}, "notes": ["These values belong to the calculated collinear order, which may well not be the real one, and another order would have others.", "The remaining notes are on the crystal's structure and ground state.", "In our tests on oxides, the gap in r²SCAN with a U missed measured ones by 0.5 eV on average, and was about as often too wide as too narrow.", "r²SCAN+U can choose the wrong magnetic order, or give one to a crystal that really has none."], "caution": "Some of these results are doubtful; see the notes after them.", "structure": {"cell": {"a": 9.568, "b": 5.641, "c": 7.595, "beta": 101.07}, "sites": [["La", "4e", 0.0773, 0.2348, 0.3908], ["La", "4e", 0.3316, 0.7533, 0.9589], ["Mn", "4e", 0.3616, 0.2484, 0.2147], ["O", "4e", 0.067, 0.6957, 0.892], ["O", "4e", 0.2145, 0.0329, 0.1502], ["O", "4e", 0.2328, 0.0092, 0.7098], ["O", "4e", 0.3635, 0.1832, 0.4653], ["O", "4e", 0.4868, 0.5253, 0.7111]], "relaxed_in": "r²SCAN+U (U = 1.7 eV on Mn)", "starting_structure": "a guess, made by putting other elements into another crystal's structure, and relaxing or resizing it with learned potentials"}, "values": {"is_altermagnet": true, "largest_spin_moment_within_a_sphere_μB": 2.52, "wave_type": "d", "mean_splitting_in_the_top_1_eV_of_filled_states_eV": 0.021, "mean_splitting_in_the_bottom_1_eV_of_empty_states_eV": 0.009, "largest_splitting_in_those_filled_states_eV": 0.11, "is_clearly_below_other_sorts_of_order": false, "best_other_order_less_best_altermagnet_meV_per_magnetic_atom": null}, "ground_state": {"method": "r²SCAN+U", "program": "dft", "energy_above_hull_meV_per_atom": 0, "magnetic_order": "antiferromagnetic"}, "notes_on_the_results": {"notes": ["In the calculated order, spins are opposed in all of the Mn–Mn pairs at 3.80 Å and in all at 3.84 Å. The real crystal's pattern can be another.", "It is an altermagnet, of d-wave type. No translation or inversion takes one spin's atoms to the other's, but a twofold screw rotation does. So the two spins' bands are split, with a sign that changes across two surfaces through Γ. Of the orders that were searched, the best that isn't an altermagnet came out no higher than it. That compares the best order of each sort on the structure and k-points of the search's rougher runs, and so leaves out what each gains by relaxing. An order that alternates from cell to cell is no altermagnet. For each of the 7 distinct ways to double the cell, the one that is most like this order was also run, with no atom moved from this order's own relaxed structure. The lowest of those, which alternates across the (100) planes, lies within 0.5 meV per Mn of it, which is too close to rank.", "The splittings leave out spin–orbit coupling, and are between each band and the same band of the other spin at its k-point. A mean splitting is over a mesh of 251 k-points that is skewed to keep off the planes where symmetry allows no splitting. The largest splitting found in the top 1 eV of the filled states is 0.11 eV, between −0.29 and −0.18 eV from the valence top, at a point near k = (0.16, 0.17, −0.25). Bands are paired in order of energy, which understates a splitting where they cross. Here k is in the reciprocal axes of the conventional cell.", "The remaining notes are on the crystal's structure and ground state.", "In rougher runs, whose k-points may differ, another magnetic order lies only 0.4 meV per Mn below the one that is given, and has a gap in r²SCAN+U that is about 0.5 eV narrower."]}, "run_times": {"this_property": ["r²SCAN+U single point with band energies (32 atoms, 96 k-points, bands at 125 k-points, spin-polarised): 76 s on 16 vCPUs (AMD EPYC).", "r²SCAN+U single point, 8 runs (spin-polarised): from 28 s (32 atoms, 64 k-points) to 52 s (64 atoms, 32 k-points) on 16 vCPUs (AMD EPYC), summing to 5.8 min.", "Together these used 1.9 vCPU-hours."]}}